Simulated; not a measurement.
{"formula": "Ga3Pu(BO3)4", "space_group": "C2", "property": "magnetic ground state among collinear orders", "method": {"name": "r²SCAN", "program": "dft", "known_error": "On compounds of Ce, Yb and the actinides in our tests, it told rightly whether a magnet has a net moment or is an antiferromagnet in 29 of 41, and gave moments to 30 of 43 that have no magnetic order."}, "notes": ["The moments are spins alone, and a site's is that within a sphere whose radius is about 0.4 of its atom's shortest bond.", "The values with spin–orbit coupling rest on a further run, with no atom moved and the spins started along c. All the others leave it out. A small change in an actinide's spin doesn't show that the coupling matters little.", "A partly filled 5f shell has several states in r²SCAN, and a calculation can end in one that is up to 0.1 eV per atom above the lowest, with another gap and another ranking of the magnetic orders. An order of the 5f electrons can distort a crystal far more here than it really does: in our tests it strained a cubic one by 3.5%.", "The moments on plutonium are the spins alone, without the orbital moment, which opposes the spin and is usually as large or larger. The real moments on plutonium, and their order, may be quite different, or they may vanish. With five 5f electrons plutonium's real moment is about 1 μB at most, and with six it is zero, so a larger spin here doesn't mean a larger real moment.", "r²SCAN puts the filled 5f levels of plutonium too high and the empty ones too low, so the real gap may be much wider than r²SCAN's, as it was by 1.5 to 2 eV in our tests of three dioxides."], "caution": "Some of these results are doubtful; see the notes after them.", "values": {"magnetic_order": "ferromagnetic", "kind_of_order_is_decided_in_this_method": false, "net_moment_μB_per_formula_unit": 5.0, "magnetisation_T": 0.3, "site_moments_μB": {"Pu": 4.44}, "with_spin_orbit": {"sizes_of_spin_moments_μB": {"Pu": 4.28}, "net_spin_moment_μB_per_formula_unit": 4.85}, "without_it_on_the_same_k_points": {"sizes_of_spin_moments_μB": {"Pu": 4.44}, "net_spin_moment_μB_per_formula_unit": 5.0}, "list_of_orders_from_another_structure_or_filling": [{"order": "spins opposed in 2/3 of the Pu–Pu pairs at 6.04 Å", "energy_meV_per_magnetic_atom": -361}, {"order": "spins opposed in 1/3 of the Pu–Pu pairs at 6.04 Å", "energy_meV_per_magnetic_atom": -355}, {"order": "spins opposed in half of the Pu–Pu pairs at 6.04 Å", "energy_meV_per_magnetic_atom": -76}, {"order": "parallel spins", "energy_meV_per_magnetic_atom": 0}, {"order": "spins opposed in all of the Pu–Pu pairs at 6.04 Å", "energy_meV_per_magnetic_atom": 19.2}]}, "structure": {"cell": {"a": 7.354, "b": 9.58, "c": 6.017, "beta": 112.47}, "sites": [["Ga", "2a", 0, 0, 0], ["Ga", "4c", 0.226, 0.3255, 0.559], ["Pu", "2a", 0, 0.5376, 0], ["B", "2b", 0, 0.0515, 0.5], ["B", "2b", 0, 0.6062, 0.5], ["B", "4c", 0.224, 0.2711, 0.0578], ["O", "2b", 0, 0.1959, 0.5], ["O", "2b", 0, 0.4614, 0.5], ["O", "4c", 0.0721, 0.9785, 0.3526], ["O", "4c", 0.09, 0.6729, 0.368], ["O", "4c", 0.1745, 0.3426, 0.2231], ["O", "4c", 0.2054, 0.1306, 0.0235], ["O", "4c", 0.2106, 0.8505, 0.0893]], "relaxed_in": "r²SCAN", "starting_structure": "a calculated one from the Alexandria database"}, "ground_state": {"method": "r²SCAN", "program": "dft", "energy_above_hull_meV_per_atom": 9}, "notes_on_the_results": {"notes": ["By their coarse meshes of k-points, the list's energies can be several meV off.", "The crystal's relaxation began in space group R32 with 20 atoms in the primitive cell, and didn't keep that symmetry.", "The magnetic order is undecided, since an order that lay near or below parallel spins in rougher runs has no final run on this structure. The values are for the lowest that has one. The pairs that O bridges at over 140° are Pu–O–Pu at 6.02 Å (153°).", "This is the lowest state found from seven collinear starts. The list's distances and energies, per Pu, are from rougher runs with fewer k-points, on the structure to which parallel spins first relaxed. With the two compared states relaxed and with the full k-points, the best other state lies 0.7 meV per Pu higher. In the list, the states at −76, 0 and +19.2 are metals.", "Parallel spins gain 395 meV per Pu on leaving the crystal's symmetry, under which the electrons share a degenerate level's orbitals equally. That comes from filling some of those orbitals rather than others, together with the distortion, and mostly from the filling if the atoms hardly move.", "Spin–orbit coupling, which the search of orders leaves out, splits an f shell's levels by itself, so the real crystal may gain nothing by distorting.", "Another order, which lay 76 meV per Pu below parallel spins in the rougher runs, has no final run on this state's structure. So their lead may be smaller.", "The list is from before parallel spins gained 395 meV per Pu, so its differences hold much of that gain, and aren't couplings of the spins.", "Its bands have no values with spin–orbit coupling, which may change them markedly. The further runs for the coupling were in a smaller cell, of 20 atoms, in which the one without the coupling has nearly the same energy per atom as the larger cell.", "The bands are those of the cell of 40 atoms that gives the energy. It is made of copies or near copies of a smaller one, of 20 atoms, but a fresh run in that ended 6.7 meV per atom higher, with a gap of 0.56 eV on its own k-mesh. Such a difference can come from another state of the electrons, from a slight distortion that is lost, or from the k-mesh.", "A further start on the same structure and k-points, with the DFT code's light search for a lower state, ended at the same energy. That search tries few states, and is no full test of this one's stability, so there may be a lower one, with other bands."]}}